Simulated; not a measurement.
{"formula": "KLi3PbO4", "space_group": "P-1", "property": "relaxed structure and formation energy", "method": {"name": "r²SCAN", "program": "dft", "known_error": "On oxides and halides in our tests, it missed measured formation enthalpies by 0.07 eV per atom and volumes by 1% on average. Its competing phases and elements may have used any of our builds. Put on one zero, their energies agreed within 0.13 meV per atom in nine of ten, but about one magnetic run in fifty ended in another state."}, "notes": ["A learned potential took the relaxation's first steps, and DFT finished it. No distortion of lower symmetry was looked for, except any that an order of spins or orbitals brings, so the crystal may be unstable against one.", "The values with spin–orbit coupling rest on a further run, with no atom moved. All the others leave it out. In our tests on four compounds of Pb, formation energies lay 0.12 eV per atom below measured enthalpies on average without the coupling, and 0.03 below with it.", "The hull is built from a list of measured and predicted phases of these elements, in the same method. Most of those were relaxed by a learned potential and then loosely by DFT, which in a few left the potential's cell as it was.", "Without spin–orbit coupling, which lowers free atoms of Tl, Pb, Bi and Po, the cohesive energy is too high.", "A label such as Li1 counts that element's sites, in the structure's order.", "The formation energy is relative to bcc K, bcc Li, fcc Pb and O₂ molecules.", "Our list of phases has no other structure of this formula, so none was compared.", "The gap in r²SCAN is typically 20 to 30% too narrow, by our tests."], "values": {"formation_energy_eV_per_atom": -1.682, "energy_above_hull_meV_per_atom": 0, "cohesive_energy_eV_per_atom": 3.88, "band_gap_eV": 2.09, "gap_is_direct": false, "least_direct_gap_eV": 2.11, "density_g_per_cm3": 4.97, "volume_Å3_per_atom": 12.29, "magnetic_order": "none", "formation_energy_with_spin_orbit_eV_per_atom": -1.659, "band_gap_with_spin_orbit_eV": 2.11, "least_direct_gap_with_spin_orbit_eV": 2.13, "dimensions_of_bonding": 3, "is_polar": false, "nearest_neighbours_Å": {"Li–O": 1.94, "Pb–O": 2.07, "K–O": 2.62}, "neighbours": {"K": "8 O at 2.62 to 3.24 Å and 9 Li at 3.04 to 3.34 Å [2 more O at 3.58 to 3.60 Å]", "Li1 and Li3": "4 O at 1.94 to 2.05 Å [LiO₄, with angles of 93 to 124°]", "Li2": "4 O (1 at 1.94, 2 at 1.95 and 1 at 2.01 Å) [LiO₄ tetrahedron, angles 99 to 124°]", "Pb": "5 O at 2.07 to 2.31 Å", "O1": "3 Li (2 at 1.94 and 1 at 1.95 Å), 1 Pb at 2.07 Å and 2 K at 2.81 and 2.95 Å", "O2": "4 Li at 2.00 to 2.05 Å, 1 Pb at 2.19 Å and 2 K at 3.23 and 3.24 Å", "O3": "3 Li (1 at 1.94, 1 at 2.00 and 1 at 2.01 Å), 1 Pb at 2.08 Å and 2 K at 2.62 and 2.84 Å", "O4": "2 Li at 1.95 and 2.02 Å, 2 Pb at 2.14 and 2.31 Å and 2 K at 2.72 and 2.95 Å"}, "shortest_distances_of_other_pairs_Å": {"Li–Li": 2.45, "Li–Pb": 2.83, "K–Pb": 3.32, "Pb–Pb": 3.43, "K–K": 3.47}, "lowest_mixture_of_other_formulas": [{"formula": "K2Li14Pb3O14", "space_group": "Immm", "share_of_atoms": 0.733, "formation_energy_eV_per_atom": -1.761, "structure_is_from": "the Materials Project"}, {"formula": "K3LiPb2O6", "space_group": "C2/m", "share_of_atoms": 0.267, "formation_energy_eV_per_atom": -1.455, "structure_is_from": "Alexandria"}], "energy_above_that_mixture_meV_per_atom": -2}, "measured": ["Measured at an unlisted temperature: a = 5.925 Å, b = 5.931 Å, c = 6.972 Å, α = 72.06°, β = 72.70° and γ = 88.05° (Brazel and Hoppe, Zeitschrift für anorganische und allgemeine Chemie 497, 176, 1983; COD 1535482). The relaxed volume is 0.4% smaller. In the measured cell, the relaxed fractional coordinates put every atom within 0.07 Å of its measured place.", "Measured: volume 12.34 Å³/atom (diffraction)."], "structure": {"cell": {"a": 5.934, "b": 5.919, "c": 6.942, "alpha": 71.9, "beta": 73.08, "gamma": 88.25}, "sites": [["K", "2i", 0.011, 0.4888, 0.25], ["Li", "2i", 0.1279, 0.0514, 0.0927], ["Li", "2i", 0.1644, 0.0661, 0.5531], ["Li", "2i", 0.4607, 0.6834, 0.8452], ["Pb", "2i", 0.4936, 0.2435, 0.7037], ["O", "2i", 0.1719, 0.8807, 0.3657], ["O", "2i", 0.2328, 0.9397, 0.8327], ["O", "2i", 0.3281, 0.3446, 0.9702], ["O", "2i", 0.3615, 0.3622, 0.4353]], "relaxed_in": "r²SCAN", "before_relaxation": {"source": "a measured one from the Crystallography Open Database", "space_group": "P-1", "cell": {"a": 5.925, "b": 5.931, "c": 6.972, "alpha": 72.06, "beta": 72.7, "gamma": 88.05}, "sites": [["K", "2i", 0.0131, 0.4895, 0.2492], ["Li", "2i", 0.1301, 0.0436, 0.0876], ["Li", "2i", 0.1635, 0.0615, 0.5534], ["Li", "2i", 0.4611, 0.6858, 0.8366], ["Pb", "2i", 0.4912, 0.2442, 0.7016], ["O", "2i", 0.1781, 0.8825, 0.3645], ["O", "2i", 0.2338, 0.941, 0.8315], ["O", "2i", 0.3294, 0.346, 0.9655], ["O", "2i", 0.3582, 0.3629, 0.4392]]}}, "notes_on_the_results": {"notes": ["Through its 4 O, Li1 shares edges with 2 Li and 1 Pb, and corners with 6 Li (Li–O–Li 105 to 166°) and 2 Pb. Through its 4 O, Li2 shares edges with 2 Li and 1 Pb, and corners with 4 Li (Li–O–Li 97 to 130°) and 3 Pb. Through its 4 O, Li3 shares edges with 1 Li and 1 Pb, and corners with 6 Li (Li–O–Li 97 to 166°) and 3 Pb. Through its 5 O, Pb shares edges with 3 Li and 1 Pb, and corners with 8 Li. That count leaves out K.", "The relaxed crystal is itself among the listed phases, one from the Materials Project, and the Materials Project or the COD lists a sample in its space group.", "No moments survive from a start with parallel spins.", "The band gap is indirect, from a point near k = (0.14, −0.14, 0.27) to Γ. The least direct gap lies at Γ. Here k is in the reciprocal axes of the conventional cell."]}, "run_times": {"relaxation_and_ground_state": ["r²SCAN single point, 2 runs (18 atoms): 7 s (48 k-points, spin-polarised) and 15 s (200 k-points) on 16 vCPUs (AMD EPYC).", "r²SCAN single point (18 atoms, 36 k-points): 11 s on 4 vCPUs (AMD EPYC).", "r²SCAN relaxation (18 atoms, 48 k-points, 5 steps): 8 s on 16 vCPUs (AMD EPYC).", "r²SCAN single point with band energies, 2 runs (18 atoms, 48 k-points): 9 s (bands at 30 k-points) and 16 s (bands at 180 k-points) on 16 vCPUs (AMD EPYC).", "r²SCAN+SOC single point with band energies (18 atoms, 36 k-points, bands at 14 k-points): 12 s on 16 vCPUs (AMD EPYC).", "Together these used 19 vCPU-minutes."]}}